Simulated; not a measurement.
{"fragment": "CH2CHCH", "formula": "C3H4", "face": "Rh(100)", "about": "Part of a network of reactions for the thermal atomic layer deposition of Rh on itself. The slab was cut from the crystal at rev-vdW-DF2's lattice (a = 3.811 Å), and is 7.6 Å thick, with its lowest 60% of atoms held. In rev-vdW-DF2 its surface energy is 14% above that of the lowest face that was tried, (111). In rev-vdW-DF2's tests of this slab with Cl, CO and an adatom, a finer k-mesh than the energies' moved an energy of adsorption by up to 0.01 eV (0.6%), a wider cell (where the site was the same) by 0.007 eV (0.4%), and more held layers by 0.02 eV (1.1%), where the percentages are of those energies' mean size.", "method": "Plane-wave PAW DFT. rev-vdW-DF2 made the structures and vibrations, from starts that learned potentials proposed, and r²SCAN+rVV10, optB88-vdW and RPBE are single points on those structures. optB88-vdW is close kin to rev-vdW-DF2, so their agreement shows little, and RPBE has no dispersion, so it binds large fragments too weakly. A star marks what is adsorbed. Each fragment is alone in its cell on a clean face, where a film that grows is crowded and rough. Energies are electronic, with no zero-point energy unless they say so. The slab is Rh80, with its lowest 48 atoms held, in a cell of 1.16 nm² by 22.5 Å, with a dipole correction. Its k-mesh is 2×2 shifted for structures and 3×3 for energies, which are extrapolated from a Gaussian smearing of 0.2 eV. Each energy had a search for lower electronic states. rev-vdW-DF2's also tested for a magnet, and the other methods have spin only where it found one. Free molecules and solids were relaxed in rev-vdW-DF2 too, in cells and meshes of their own, and each method has one cutoff for them and the slab. Atoms count as bonded within 1.22 times the sum of their covalent radii plus 0.1 Å, and hollows of different stacking aren't told apart. Wavenumbers are with the slab held still, so by the reduced mass the stretch of a bond to one of its atoms is too low, by up to about half where that atom is much the lighter.", "search": "The learned potential PET-MAD relaxed 112 starts, which were made by docking it at random sites. It then tried 64 changes to the lowest. Another learned potential relaxed 144 more starts. DFT relaxed 4 of the proposed structures.", "known_errors": ["Against 9 binding energies of H, O and small molecules on Ru, Rh and Ir, derived from measurements, the mean absolute error was 0.33 eV (29% of the mean size) in rev-vdW-DF2, 0.49 (43%) in r²SCAN+rVV10, 0.33 (29%) in optB88-vdW and 0.29 (25%) in RPBE. In rev-vdW-DF2, all of them were too strong. RPBE's error is mostly that of NH₃ and two alkanes, which it binds too weakly or not at all. In rev-vdW-DF2, 7 differences between them of over 0.2 eV (0.61 on average) were 25% off, and 100% had the right sign. So rev-vdW-DF2 missed our pass mark (0.2 eV and 25%, with differences under 50% off and 85% right in sign). Trends between faces are barely tested. No measured case had a halogen, a precursor or a large ligand, or was on Mo or a compound.", "A random 75 early fragments were searched again, about three times as hard and from another seed. In rev-vdW-DF2 that found a state over 0.1 eV lower (3% of a mean formation energy) in 6 of them, by at most 0.8 eV. The larger ones among them had had about 50 to 65 starts on PET-MAD, where later ones have 112."], "first_starts_that_became_something_else_on_PET-MAD": {"CHCHCH* + H*": 2, "CH2CHC* + H*": 1, "cyclo[CH2CHCH]*": 1, "CH2CCH* + H*": 1}, "formation_energy_eV": {"reaction": "3 CH4(g) → CH2CHCH* + 4 H2(g)", "rev-vdW-DF2": 1.89, "r²SCAN+rVV10": 1.99, "optB88-vdW": 1.97, "RPBE": 3.18, "range": "1.29 eV, 57% of their mean size (0.10 eV without RPBE)", "signs": "agree"}, "in_rev-vdW-DF2": {"bonded": "C to 2 Rh (×2); C to 1 Rh; H to 1 Rh", "bonds_to_the_slab_Å": {"C1–Rh(s)": [2.01, 2.09], "C3–Rh(s)": [2.35], "C5–Rh(s)": [2.11, 2.41], "H7–Rh(s)": [1.9]}, "own_bonds_Å": {"C1–H2": 1.1, "C1–C3": 1.43, "C3–H4": 1.1, "C3–C5": 1.45, "C5–H6": 1.1, "C5–H7": 1.15}, "bader_charge_e": -0.29, "bader_charges_e": {"C1": -0.23, "H2": 0.05, "C3": -0.07, "H4": 0.05, "C5": -0.17, "H6": 0.06, "H7": 0.01}, "work_function_eV": {"clean": 5.37, "with_it": 4.89}, "d_band_centre_of_the_bonded_atoms_when_clean_eV": -1.69, "largest_move_of_a_slab_atom_Å": 0.12, "wavenumbers_cm-1": "105 170 261 344 431 471 543 675 726 847 926 974 1079 1114 1188 1344 1388 2360 2981 3000 3016", "poses_and_their_eV_above_it_on_the_structures_mesh": [["C to 2 Rh (×2); C to 1 Rh; H to 1 Rh", 0.0], ["C to 2 Rh (×2); H to 1 Rh; C to 1 Rh", 0.03]], "structure_Å": "C1 0.00 0.00 1.62; H2 0.02 -0.90 2.25; C3 0.72 1.15 2.05; H4 1.52 1.02 2.80; C5 0.29 2.51 1.81; H6 0.70 3.29 2.47; H7 -0.86 2.61 1.88; Rh(s) 1.44 0.04 0.11; Rh(s) -1.30 0.04 0.09; Rh(s) 1.42 2.77 0.06; Rh(s) -1.33 2.79 0.05"}, "run_times": ["a search for a fragment's poses with the learned potential PET-MAD (87 atoms): 477 s on 16 vCPUs (Intel Xeon).", "relaxations with a learned potential, and not DFT (87 atoms): 11 s on one shared H100.", "rev-vdW-DF2 relaxation of a slab, 5 runs (80 to 87 atoms): 67 to 233 s each on 16 vCPUs (AMD EPYC, Intel Xeon).", "rev-vdW-DF2 single point on a slab, with a search for lower electronic states, 3 runs (80 to 87 atoms): 26 to 531 s each on 16 vCPUs (AMD EPYC).", "r²SCAN+rVV10 single point on a slab, with a search for lower electronic states, 2 runs (80 to 87 atoms): 219 to 309 s each on 16 vCPUs (AMD EPYC, Intel Xeon).", "optB88-vdW single point on a slab, with a search for lower electronic states, 2 runs (80 to 87 atoms): 72 to 98 s each on 16 vCPUs (AMD EPYC, Intel Xeon).", "RPBE single point on a slab, with a search for lower electronic states, 2 runs (80 to 87 atoms): 41 to 45 s each on 16 vCPUs (AMD EPYC, Intel Xeon).", "rev-vdW-DF2 force constants of an adsorbate by finite differences in the DFT code, 2 runs (87 atoms): 420 to 775 s each on 16 vCPUs (AMD EPYC, Intel Xeon)."]}